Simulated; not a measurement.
{"formula": "Ti4WZn3", "space_group": "P4/mmm", "property": "electric field gradients and quadrupole couplings", "method": {"name": "r²SCAN", "program": "dft", "known_error": "In our tests on 74 crystals, none a known magnet or with a U, 83 quadrupole couplings lay typically 10% from the measured ones, but small ones can be far off, and in four salts with nearly degenerate d orbitals Fe's Mössbauer splittings were mostly 1.6 to 3 times too large."}, "notes": ["The gradients are for atoms at rest. Vzz is the tensor's principal value of largest size. A coupling is the size of eQVzz/h, for the isotope's tabulated quadrupole moment Q (Stone, IAEA, INDC(NDS)-0833, 2021). A site's number counts its element's sites in the structure's order.", "Spin–orbit coupling is left out, which can move the gradients at and beside W. In our tests it moved some heavy elements' by next to nothing, and Bi's in Bi₂Se₃ by over half.", "We haven't compared a gradient at W with measurement, so the known error doesn't cover it.", "The gradients are those of the magnetic state, whose order, uneven filling of the orbitals or slight distortion can give a site a gradient or an asymmetry that the structure's symmetry forbids. Where it makes a site's atoms differ, the largest is given. An NQR line leaves out the hyperfine field of that order, which would split it."], "caution": "Some of these results are doubtful; see the notes after them.", "values": {"sites": {"Ti1": {"Vzz_1e21_V_per_m2": 0.54, "asymmetry": 0.41, "isotope": "49Ti", "quadrupole_coupling_size_MHz": 3.2, "highest_NQR_line_MHz": 0.674}, "Ti2": {"Vzz_1e21_V_per_m2": 0.64, "asymmetry": 0.34, "isotope": "49Ti", "quadrupole_coupling_size_MHz": 3.83, "highest_NQR_line_MHz": 0.812}, "W": {"Vzz_1e21_V_per_m2": 25.3, "asymmetry": 0.09}, "Zn1": {"Vzz_1e21_V_per_m2": -0.66, "asymmetry": 0.41, "Vzz_axis": "at right angles to c", "isotope": "67Zn", "quadrupole_coupling_size_MHz": 1.95, "highest_NQR_line_MHz": 0.567}, "Zn2": {"Vzz_1e21_V_per_m2": -0.84, "asymmetry": 0.77, "Vzz_axis": "along c (towards a neighbouring W)", "isotope": "67Zn", "quadrupole_coupling_size_MHz": 2.47, "highest_NQR_line_MHz": 0.678}}}, "structure": {"cell": {"a": 3.19, "c": 12.284}, "sites": [["Ti", "2g", 0, 0, 0.1211], ["Ti", "2g", 0, 0, 0.3763], ["W", "1c", 0.5, 0.5, 0], ["Zn", "1d", 0.5, 0.5, 0.5], ["Zn", "2h", 0.5, 0.5, 0.2485]], "relaxed_in": "r²SCAN", "starting_structure": "a calculated one from the Alexandria database"}, "ground_state": {"method": "r²SCAN", "program": "dft", "energy_above_hull_meV_per_atom": 22, "magnetic_order": "antiferromagnetic"}, "notes_on_the_results": {"notes": ["At Ti1, Ti2 and W, a coarser mesh of k-points may change the gradient by up to a quarter, or by 0.04 × 10²¹ V/m² where it is small.", "The remaining notes are on the crystal's structure and ground state.", "Only some starts reach its moments, and DFT often gives such a metal moments that the real one lacks, so this one's may not be real.", "In its magnetic order, a distortion strains the crystal by up to 0.8%, which is averaged out in the structure that is given."]}, "run_times": {"this_property": ["r²SCAN single point with electric field gradients, 2 runs (16 atoms, spin-polarised): 46 s (360 k-points) and 67 s (768 k-points) on 16 vCPUs (AMD EPYC)."]}}